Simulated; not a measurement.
{"formula": "Sr4Ti3VO12", "space_group": "I4/mmm", "property": "band gap and magnetic moments under pressure", "method": {"name": "r²SCAN+U (U = 1.4 eV on Ti and 1 eV on V), from cells of slightly less and more volume with the shape and atoms relaxed, at 0 K", "program": "dft", "known_error": "In our tests of r²SCAN on nine mostly stiff crystals without moments, the gap's dE/d ln V was on average 1.0 eV from the measured one and its dE/dP 7 meV per GPa, though a soft crystal's error per GPa can be many times that, and those tests say nothing of a magnet's slopes."}, "notes": ["The remaining notes are on the crystal's structure and ground state.", "r²SCAN+U can choose the wrong magnetic order, or give one to a crystal that really has none.", "A U can give moments to a compound with one d electron that really has none, as it does the metal SrVO₃, and VO₂, whose ions really pair.", "With a U, an order of the d orbitals can distort a crystal far more than it really does."], "caution": "Some of these results are doubtful; see the notes after them.", "values": {"gap_slope_with_pressure_meV_per_GPa": -9.1, "gap_slope_with_log_volume_eV": 1.72, "least_direct_gap_slope_with_log_volume_eV": null, "log_moment_slope_with_log_volume": 0.44, "hydrostatic_bulk_modulus_GPa": 189}, "structure": {"cell": {"a": 7.781, "c": 7.817}, "sites": [["Sr", "8f", 0.25, 0.25, 0.25], ["Ti", "2a", 0, 0, 0], ["Ti", "4c", 0, 0.5, 0], ["V", "2b", 0, 0, 0.5], ["O", "4d", 0, 0.5, 0.25], ["O", "4e", 0, 0, 0.2495], ["O", "8i", 0.251, 0, 0], ["O", "8j", 0.2531, 0.5, 0]], "relaxed_in": "r²SCAN+U (U = 1.4 eV on Ti and 1 eV on V)", "starting_structure": "a calculated one from the Alexandria database"}, "ground_state": {"method": "r²SCAN+U", "program": "dft", "energy_above_hull_meV_per_atom": 5, "band_gap_eV": 0.84, "magnetic_order": "antiferromagnetic", "kind_of_order_is_decided_in_this_method": false}, "notes_on_the_results": {"notes": ["With 2% less and more volume (steps of 0.02 in ln V), and the shape and atoms relaxed, in the same magnetic order, the pressure changes by +3.95 and −3.62 GPa, which is a bulk modulus of 189 GPa. Each 1% of volume changes a by 0.33% and c by 0.35%.", "The r²SCAN+U gap changes by −36 meV when squeezed and by +33 meV when stretched, so dE/d ln V is 1.72 eV and dE/dP is −9.1 meV per GPa.", "The least direct gap is given no slope, since the cell folds the bands of a smaller one.", "The integral of the spin density's size, which is 0.06 μB per atom, changes by −0.86% when squeezed and by +0.90% when stretched, so d ln m/d ln V is 0.44.", "Its elastic constants didn't settle whether the structure is mechanically stable, and these results are for it with its symmetry kept.", "The remaining notes are on the crystal's structure and ground state.", "The crystal's structure is within 0.1 Å of space group Im-3m.", "The crystal's relaxation began in space group Im-3m with 20 atoms in the primitive cell, and didn't keep that symmetry.", "The magnetic order is undecided, since the lowest states are too close to rank with confidence.", "The gap depends on the order: in r²SCAN+U and on the same k-points, another state, with a net moment of 1.0 μB per formula unit, has a gap that is 0.16 eV narrower."]}, "run_times": {"this_property": ["r²SCAN+U relaxation in a fixed cell, 6 runs (40 atoms, 96 k-points, spin-polarised): from 33 s (2 steps) to 1.9 min (4 steps) on 16 vCPUs, summing to 6.5 min.", "r²SCAN+U single point with band energies, 3 runs (40 atoms, 96 k-points, bands at 25 k-points, spin-polarised): 35 to 85 s each on 16 vCPUs, summing to 2.6 min.", "Together these used 2.4 vCPU-hours."]}}